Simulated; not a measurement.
{"formula": "LiScSiO4", "space_group": "Pnma", "property": "surface energy and band edges", "of": {"face": "(1 1 0)", "termination": "half a plane of O, with half a plane of O at 0.50 Å, SiO at 0.71 Å, O at 0.85 Å, Sc at 1.39 Å, 2 Li at 1.52 Å, Sc at 1.64 Å, O at 2.18 Å, SiO at 2.32 Å, 2 O at 2.56 Å, 2 O at 3.06 Å and SiO at 3.30 Å beneath it as cut"}, "method": {"name": "r²SCAN on a slab", "program": "dft"}, "notes": ["The cut isn't flat, but goes round some atoms.", "The cut breaks 10.4 Li–O (2.14 to 2.23 Å), 6.9 Sc–O (2.09 Å) and 3.5 Si–O (1.62 Å) bonds per nm², for the two new faces together.", "The slab is bare and stoichiometric. A learned potential (PET-OMat) chose its cut and starting positions, from which r²SCAN relaxed it.", "The remaining notes are on the crystal's structure and ground state.", "The gap in r²SCAN is typically 20 to 30% too narrow, by our tests."], "caution": "Some of these results are doubtful; see the notes after them.", "values": {"surface_energy_J_per_m2": null, "ionisation_energy_eV": null, "electron_affinity_eV": null}, "structure": {"cell": {"a": 10.414, "b": 5.97, "c": 4.807}, "sites": [["Li", "4a", 0, 0, 0], ["Sc", "4c", 0.2256, 0.25, 0.4924], ["Si", "4c", 0.4094, 0.25, 0.9314], ["O", "4c", 0.0528, 0.25, 0.699], ["O", "4c", 0.4004, 0.25, 0.2646], ["O", "8d", 0.1679, 0.5393, 0.2824]], "relaxed_in": "r²SCAN", "starting_structure": "a measured one from the Crystallography Open Database", "slab": {"atoms": 56, "thickness_A": 10.4, "surface_cell": {"a": 4.81, "b": 12.0, "gamma": 90.0}}}, "ground_state": {"method": "r²SCAN", "program": "dft", "energy_above_hull_meV_per_atom": 0, "magnetic_order": "none"}, "notes_on_the_results": {"notes": ["More than 3.5 Å below the face, neighbouring atoms move 1.0 Å against each other as the slab relaxes, so it may no longer be a piece of this crystal. So its figures are unreliable, and none is given as a value."], "on_the_method": {"known_error": "None applies, since it gives no value."}}, "run_times": {"this_property": ["The learned potential PET-OMat, first guess at the structure, which DFT may not use (28 atoms): 15 s on 4 vCPUs (AMD EPYC).", "The learned potential PET-OMat, screening and relaxations of candidate slabs, 4 runs: from 3.4 min (at most 128 atoms, 1 face) to 15 min (at most 128 atoms, 12 faces) on 16 vCPUs (AMD EPYC), summing to 31 min.", "r²SCAN relaxation in a fixed cell, 5 runs (cell with vacuum): from 9 s (28 atoms, 12 k-points, 6 steps) to 73 s (56 atoms, 8 k-points, 22 steps) on 16 vCPUs (AMD EPYC), summing to 2.6 min.", "r²SCAN single point, 6 runs (cell with vacuum): from 12 s (56 atoms, 6 k-points) to 51 s (84 atoms, 10 k-points) on 16 vCPUs, summing to 2.4 min.", "r²SCAN single point, 5 runs (28 atoms): from 12 s (60 k-points) to 25 s (20 k-points, cell with vacuum) on 4 vCPUs (AMD EPYC), summing to 82 s.", "r²SCAN single point with band energies, 2 runs (cell with vacuum): 40 s (84 atoms, 10 k-points, bands at 18 k-points) and 43 s (56 atoms, 20 k-points, bands at 28 k-points) on 16 vCPUs.", "r²SCAN single point with band energies, 2 runs (28 atoms, bands at 1 k-point): 13 s (16 k-points) and 15 s (30 k-points) on 4 vCPUs (AMD EPYC).", "HSE06 single point with band energies (28 atoms, 16 k-points, bands at 1 k-point): 13 s on 16 vCPUs (AMD EPYC).", "HSE06 single point, 2 runs (cell with vacuum): 16 s (28 atoms, 9 k-points) and 74 s (56 atoms, 6 k-points) on 16 vCPUs (AMD EPYC).", "Together these used 11 vCPU-hours.", "These runs were for 4 cuts of its faces together."]}}